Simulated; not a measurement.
{"formula": "Rb2ZnH4", "space_group": "Pnma", "property": "point defect", "of": {"defect": "In on Zn's site"}, "method": {"name": "HSE06 supercell at one k-point, with the atoms held where r²SCAN left them after a search in PBEsol, and corrected for its size", "program": "VASP 6.6.1, with our DFT code for the band gap and the permittivities, and pydefect 0.10.1 for the correction"}, "notes": ["Charges from +1 to −1 were calculated, in a supercell of 56 atoms whose images lie 10.1 Å apart. There, at one mean-value k-point, away from Γ, VASP relaxed twelve defect structures with PBEsol, and then, with r²SCAN, the best at each charge that the defect held. A relaxation stops, often at its first step in the second functional, once it is predicted to gain under 4 meV more in the first or 8 meV in the second, and that gain is counted. One that runs out of steps may have up to 50 meV left. The size correction (after Kumagai and Oba) uses a static permittivity of 6.5 to 7.2 by axis.", "Only the nearest neighbours are listed, so longer bonds may be left out.", "The remaining notes are on the crystal's structure and ground state.", "The gap in r²SCAN is typically 20 to 30% too narrow, by our tests."], "caution": "Some of these results are doubtful; see the notes after them.", "values": {"host_band_gap_eV": 5.19, "stable_charges": [1, -1], "further_charges_may_be_stable": true, "transition_levels": [{"charges": "+1/-1", "above_valence_band_eV": 3.88, "below_conduction_band_eV": 1.31}]}, "structure": {"cell": {"a": 8.142, "b": 5.997, "c": 10.55}, "sites": [["Rb", "4c", 0.0172, 0.25, 0.185], ["Rb", "4c", 0.3407, 0.25, 0.9045], ["Zn", "4c", 0.2578, 0.25, 0.5825], ["H", "4c", 0.1949, 0.25, 0.4337], ["H", "4c", 0.459, 0.25, 0.5937], ["H", "8d", 0.1835, 0.0261, 0.652]], "relaxed_in": "r²SCAN", "starting_structure": "a calculated one from the Materials Project"}, "ground_state": {"method": "r²SCAN", "program": "our DFT code", "energy_above_hull_meV_per_atom": 0, "magnetic_order": "none"}, "notes_on_the_results": {"notes": ["VASP then ran HSE06 on three of the defect's structures and on the perfect cell, with the atoms held. Those are the states that were stable in r²SCAN or might become so, and the hybrid hasn't tested any other charge. The valence-band top is the perfect cell's highest level, moved by r²SCAN's step from its k-point to the true top, and the gap of 5.2 eV is HSE06's by our DFT code.", "As the Fermi level rises through the gap, the defect's charge goes from +1 to −1. (+1/−1) lies 3.88 eV above the valence-band top and 1.31 eV below the conduction-band bottom. It takes more than one electron at once, but there the charge 0 lies 0.04 eV higher, so near that a negative U isn't shown.", "Counting from the valence-band top, the study from r²SCAN's energies, in the same gap, has (+1/0) at 3.80 eV; (0/−1) at 3.88 eV.", "At a charge of +1, it has 4 H at 1.74 Å, where Zn had 4 H at 1.65 Å. At a charge of −1, it has 3 H at 1.90 to 2.02 Å, where Zn had 4 H at 1.65 Å (of which 1 H is now 2.38 Å away), and lies 0.5 Å off the site, and one H atom has moved 1.3 Å off its site.", "HSE06 often makes so wide a gap too narrow, by a few tenths of an eV or, in the widest, by over 2 eV, so levels may lie further from one edge or both than is given, and one just inside the true gap may be missed."], "on_the_method": {"known_error": "Twenty donors' levels were 0.13 eV from measured ones on average, but the eight deeper than 0.1 eV were 0.3 off and the worst 1.2."}}, "run_times": {"this_property": ["Our DFT code, r²SCAN single point (28 atoms, 24 k-points): 13 s on 4 vCPUs (AMD EPYC).", "Our DFT code, HSE06 single point with band energies (28 atoms, 18 k-points, bands at 4 k-points): 2.6 min on 16 vCPUs (AMD EPYC).", "Our DFT code, r²SCAN single point with band energies (28 atoms, 54 k-points, bands at 4 k-points): 7 s on 16 vCPUs (AMD EPYC).", "Our DFT code, r²SCAN DFPT Γ-point phonons, permittivity and Born charges with their ground state (28 atoms, 24 k-points, further k-points of its own for the field's response): 58 s on 16 vCPUs (AMD EPYC).", "pydefect, finite-size charge corrections, 13 runs: 2 s each on 4 vCPUs, summing to 26 s.", "Its runs, timed or not, include those on the perfect crystal, and the semilocal search for the defect's structures."]}}